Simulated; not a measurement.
{"material": "amorphous Ge₄₃Si₁₉Te₃₈", "nominal_atomic_percent": {"Ge": 43.0, "Si": 19.0, "Te": 38.0}, "how_its_cells_were_made": "A learned potential (a NEP) cooled 6 melts of about 100 atoms (starting temperature 1200 K) at 0.7 K/ps, under 0.3 GPa, and another, PET-MAD, annealed them. VASP, in r²SCAN+rVV10 without spin, then relaxed each glass's atoms and volume at 0 K. The melts were cooled under a load, which was chosen to bring six trial glasses near their measured densities. So fast a quench leaves more disorder than a real glass has, and the composition may really crystallise or unmix.", "cell": "Number 6 of 6. One cell's values scatter about the glass's.", "atoms_in_the_cell": {"Ge": 43, "Si": 19, "Te": 38}, "structure": {"method": "A learned potential's quench, last relaxed in r²SCAN+rVV10 by our DFT code.", "cubic_cell_side_angstrom": 14.106, "positions_angstrom": {"Ge": [[5.24, 4.57, 13.86], [14.09, 4.52, 10.45], [10.01, 12.2, 0.44], [2.35, 11.32, 1.78], [5.71, 10.94, 3.99], [1.02, 7.17, 6.52], [8.34, 0.09, 11.65], [9.72, 6.94, 6.46], [7.51, 1.63, 0.57], [10.89, 11.3, 10.99], [1.78, 5.76, 9.32], [3.37, 2.36, 9.22], [3.13, 6.75, 4.9], [6.94, 3.72, 10.75], [6.56, 8.77, 7.21], [5.79, 2.06, 9.31], [12.5, 10.36, 7.43], [2.69, 2.48, 11.58], [9.29, 4.49, 10.2], [0.97, 1.04, 6.18], [13.39, 5.21, 6.9], [12.19, 8.57, 13.68], [2.45, 10.93, 7.71], [4.68, 6.33, 2.97], [1.55, 5.31, 0.09], [1.72, 8.31, 8.74], [0.7, 0.97, 11.69], [3.25, 12.42, 4.52], [2.49, 0.33, 8.08], [10.91, 13.08, 2.68], [1.47, 1.12, 1.56], [12.71, 9.32, 1.99], [9.01, 11.4, 5.94], [8.26, 3.51, 6.36], [2.14, 3.56, 1.85], [13.99, 12.35, 12.73], [10.59, 1.89, 4.22], [9.54, 13.84, 8.06], [7.74, 7.73, 5.2], [6.2, 6.43, 8.04], [13.56, 9.85, 12.06], [13.03, 13.58, 5.92], [8.44, 5.37, 7.95]], "Si": [[2.6, 4.12, 7.8], [0.9, 3.46, 6.3], [3.13, 8.39, 10.84], [11.75, 6.17, 5.39], [2.23, 7.63, 0.28], [5.67, 5.75, 10.28], [6.31, 2.72, 12.87], [3.5, 6.09, 10.91], [4.52, 1.29, 12.51], [6.16, 6.78, 13.84], [9.82, 3.68, 2.88], [7.79, 4.08, 3.98], [4.47, 4.16, 1.98], [7.04, 6.26, 3.44], [3.19, 4.61, 12.63], [6.58, 7.46, 11.59], [1.71, 9.09, 12.58], [13.73, 4.71, 12.89], [4.47, 7.74, 1.03]], "Te": [[11.38, 11.38, 4.63], [2.58, 11.42, 13.15], [10.75, 2.61, 6.68], [11.45, 5.62, 2.92], [8.21, 6.9, 1.24], [9.92, 9.35, 7.66], [4.4, 12.8, 7.05], [11.56, 6.02, 13.08], [8.74, 0.1, 3.89], [9.9, 1.72, 10.0], [9.74, 9.7, 13.3], [13.36, 8.79, 9.63], [6.13, 2.37, 2.92], [8.23, 9.85, 3.77], [13.1, 8.31, 5.18], [13.36, 2.33, 13.58], [9.79, 2.86, 0.5], [5.02, 10.19, 1.48], [4.01, 0.27, 0.67], [7.47, 13.04, 0.6], [4.37, 9.23, 5.68], [1.34, 8.76, 2.37], [0.85, 11.54, 5.53], [13.43, 11.82, 1.26], [1.55, 12.56, 9.65], [8.44, 12.01, 10.01], [5.51, 13.87, 10.7], [13.74, 2.11, 9.5], [4.56, 4.95, 6.37], [6.62, 1.5, 6.88], [12.04, 5.52, 9.11], [12.06, 12.86, 8.65], [9.0, 7.55, 11.06], [2.77, 0.98, 4.21], [5.34, 9.6, 10.91], [11.06, 13.58, 12.57], [12.76, 0.86, 3.24], [1.09, 4.71, 4.03]]}}, "density": {"method": "The volume that VASP's r²SCAN+rVV10 gave after the learned potential's quench.", "known_error": "It was about 4% under the measured density in 32 chalcogenide glasses and films.", "g_per_cm3": 5.03}, "thermal_conductivity": {"method": "Calculated by the harmonic theory of Allen and Feldman, in r²SCAN+rVV10 without spin, by our plane-wave PAW DFT code. That relaxed the cell's atoms again at its volume, to 0.003 eV/Å, and found its force constants by perturbation theory, at 300 eV and Γ. They were interpolated to 4×4×4 wavevectors. The long-ranged forces of the Born charges are left out in this cell, where the filled and empty levels at that k-point, which may be a defect's, lie within 0.5 eV, and the levels there are smeared by 0.05 eV. A mode's diffusivity sums its couplings to the others by the heat flux, and we gave that sum's delta function a Gaussian's standard deviation of 0.42 meV, which is four spacings of the lower half of the modes. The modes have Bose–Einstein statistics, and the structure is frozen at every temperature. Anharmonicity, the long free paths of sound waves, any electrons' heat and a film's interfaces are left out.", "known_error": "It usually reads low, and it failed its check on changes. For about 35 chalcogenide glasses and films at room temperature, it gave a median of about 0.75 of the measured value, and 0.6 to 1.15 for eight in ten. Most bulk selenides read about 0.7, as did Ge₂Sb₂Te₅, the best-measured film, while one laboratory's films and two Te-rich glasses mostly read high. It followed the changes among bulk Ge–Ga–Se glasses, but among like tellurides it did worse than assuming none. Other temperatures are unchecked, and many such glasses soften or crystallise below 600 K.", "at_300_k_w_per_m_k": 0.18, "along_x_y_and_z_at_300_k_w_per_m_k": [0.187, 0.164, 0.19], "by_temperature_w_per_m_k": {"100 K": 0.161, "150 K": 0.172, "200 K": 0.177, "250 K": 0.179, "300 K": 0.18, "400 K": 0.181, "500 K": 0.182, "600 K": 0.182}}, "run_times": ["r²SCAN+rVV10 relaxation, perturbation theory and Allen–Feldman sums in our DFT code (100 atoms): 773 s on 16 vCPUs (AMD EPYC)."]}